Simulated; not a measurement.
{"formula": "CeAu4Zn2", "space_group": "I4/mmm", "property": "electric field gradients and quadrupole couplings", "method": {"name": "r²SCAN", "program": "dft", "known_error": "These runs use the DFT code's usual PAW data, as the ground state did."}, "notes": ["The gradients are for atoms at rest. Vzz is the tensor's principal value of largest size. A coupling is the size of eQVzz/h, for the isotope's tabulated quadrupole moment Q (Stone, IAEA, INDC(NDS)-0833, 2021).", "Spin–orbit coupling is left out, which can move the gradients at and beside Ce and Au. In our tests it moved some heavy elements' by next to nothing, and Bi's in Bi₂Se₃ by over half.", "The gradients are those of the magnetic state, whose order, uneven filling of the orbitals or slight distortion can give a site a gradient or an asymmetry that the structure's symmetry forbids. Where it makes a site's atoms differ, the largest is given. An NQR line leaves out the hyperfine field of that order, which would split it.", "The remaining notes are on the crystal's structure and ground state.", "r²SCAN leaves the 4f electron of trivalent Ce at the Fermi level, which can make an insulator a metal. A partly filled 4f shell has several states in r²SCAN, and a calculation can end in one that is up to 0.1 eV per atom above the lowest.", "r²SCAN can give a metal moments that are too large, or that the real one lacks, and can choose the wrong order."], "caution": "Some of these results are doubtful; see the notes after them.", "values": {"sites": {"Ce": {"Vzz_1e21_V_per_m2": null}, "Au": {"Vzz_1e21_V_per_m2": 13.7, "asymmetry": 0.56, "Vzz_axis": "at right angles to c (towards a neighbouring Ce)", "isotope": "197Au", "quadrupole_coupling_size_MHz": 181, "highest_NQR_line_MHz": 94.8}, "Zn": {"Vzz_1e21_V_per_m2": null}}}, "structure": {"cell": {"a": 7.007, "c": 5.343}, "sites": [["Ce", "2a", 0, 0, 0], ["Au", "8h", 0.3017, 0.3017, 0], ["Zn", "4d", 0, 0.5, 0.25]], "relaxed_in": "r²SCAN", "starting_structure": "a calculated one from the Materials Project"}, "ground_state": {"method": "r²SCAN", "program": "dft", "energy_above_hull_meV_per_atom": 0, "magnetic_order": "antiferromagnetic"}, "notes_on_the_results": {"notes": ["In 10²¹ V/m², Vzz comes out as −2.49 (asymmetry 0.00) at Ce. That isn't given as a value, since the f shell may be partly filled, and this calculation can't be relied on for which of its orbitals are filled.", "In 10²¹ V/m², Vzz comes out as −0.02 (asymmetry 0.00) at Zn. That isn't given as a value, since it changes much with the k-points.", "By Löwdin's projections in the DFT code, Au's d orbitals hold 9.69 electrons, and dxy + dx²−y² − (dxz + dyz)/2 − dz² is +0.03, with z along the axis of Vzz. These counts move charge from anions to cations, so they compare only between sites with like neighbours, and to about 0.03 electron. A positive imbalance makes Vzz more positive, but uneven p orbitals, which aren't counted, often outweigh it.", "The gradient at Au is less sure than the known error says. Those of linear gold(I) were 11 to 38% too small, and those of square-planar gold(III) up to 1.9 mm/s off, most of all where the measured one is near zero."]}, "run_times": {"this_property": ["r²SCAN single point with electric field gradients, 3 runs (14 atoms, 700 k-points, spin-polarised): 29 s to 2.5 min each on 16 vCPUs (Intel Xeon), summing to 3.9 min.", "r²SCAN search for the lowest filling of the orbitals with electric field gradients (14 atoms, 700 k-points, spin-polarised): 3.4 min on 16 vCPUs (Intel Xeon).", "r²SCAN single point with electric field gradients on a coarser k-mesh as a check, 3 runs (14 atoms, 350 k-points, spin-polarised): 63 s to 4.3 min each on 4 vCPUs (Intel Xeon), summing to 6.4 min.", "r²SCAN search for the lowest filling of the orbitals with electric field gradients on a coarser k-mesh as a check (14 atoms, 350 k-points, spin-polarised): 6.6 min on 4 vCPUs (Intel Xeon).", "r²SCAN single point (14 atoms, 350 k-points, spin-polarised): 45 s on 16 vCPUs (AMD EPYC).", "Together these used 3.0 vCPU-hours."]}}